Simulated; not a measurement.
{"formula": "HoNiAl4", "space_group": "Cmcm", "property": "Bader charges", "method": {"name": "r²SCAN, with Bader's analysis of the density", "program": "our DFT code", "known_error": "In our tests on ten compounds of lanthanides with 4f in the core, our DFT code's charge on the lanthanide was 0.03 to 0.08 e higher than VASP's, and no other element's differed by more."}, "notes": ["Sites are numbered by element in the order of the structure's list, and are given only where an element's atoms differ by 0.05 e or more.", "A Bader charge is not an oxidation state: in a salt it's usually smaller, and in an alloy it also counts how the atoms share the space.", "Our own script averages the atoms' charges, and gives any maximum of the density on a bond between two like atoms of a non-metal or metalloid to those atoms.", "Electrons between the atoms, as in an electride, count as an atom's unless the density has a maximum there.", "The remaining notes are on the crystal's structure and ground state.", "Ho is calculated as trivalent, with its 4f electrons held in the core, so their moment and levels are left out. Its PAW file is pslibrary's, regenerated with an added f projector that was set by agreement with VASP."], "values": {"mean_charges_e": {"Ho": 1.39, "Ni": -3.73, "Al": 0.58}, "charges_of_unlike_sites_e": {"Al1": -0.41, "Al2": 0.35, "Al3": 1.19}, "mean_basin_volumes_Å3": {"Ho": 16.7, "Ni": 27.6, "Al": 14.2}}, "structure": {"cell": {"a": 4.029, "b": 15.281, "c": 6.572}, "sites": [["Ho", "4c", 0, 0.3815, 0.25], ["Ni", "4c", 0, 0.7267, 0.25], ["Al", "4a", 0, 0, 0], ["Al", "4c", 0, 0.5766, 0.25], ["Al", "8f", 0, 0.1891, 0.0532]], "relaxed_in": "r²SCAN", "starting_structure": "a calculated one from the Materials Project"}, "ground_state": {"method": "r²SCAN", "program": "our DFT code", "energy_above_hull_meV_per_atom": 0, "magnetic_order_without_4f_moments": "none"}, "run_times": {"this_property": ["Our DFT code, r²SCAN single point with Bader charges (12 atoms, 480 k-points): 17 s on 16 vCPUs (AMD EPYC)."]}}